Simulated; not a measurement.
{"material": "amorphous SiO₂/largely crystalline HfO₂ with an oxide layer of 75% Ta and 25% Sc", "family": "dipole layers between amorphous silica and largely crystalline hafnia", "design": {"dopant": "Sc", "codopant": "Ta", "share": 75}, "added_cations_1e14_per_cm2": {"Sc": 1.81, "Ta": 5.44}, "method": "Learned potentials made this structure. NEP89 quenched the two films, and PET-MAD relaxed them, and then, with every mass set to 25 u, melted the middle of the stack at 5000 K, held it at 3200 K for 4.5 ps, cooled it to 1400 K in 9 ps and then to 100 K, and relaxed it. r²SCAN at 500 eV (PAW, Γ point, dipole correction) then relaxed it for up to 12 steps, towards 0.12 eV/Å. Atoms tagged 0 stayed where the potentials put them, and those tagged 2 moved as one body. The undoped stacks' and crystalline oxides' values were calculated beforehand in the DFT code, with the same PAW files. A threshold shift is the vacuum step of a blank, which is the same stack with a layer of HfO₂, less this stack's.", "check_against_measurements": "This method missed its check: for six elements, differences between mean shifts were 0.32 V off, where 0.25 was allowed and predicting no change gives 0.44. That supports a large change's direction, and not its size. The other quantities are unchecked. Measured with Sc alone, in other stacks: −0.05 V for a whole film of its oxide, with fixed charge taken out (Adachi et al., ECS Transactions 11(4), 157, 2007).", "limits": "There is no silicon channel, gate metal or fixed charge, and the layer was put at the interface by hand. The potentials have no explicit long-range electrostatics. PET-MAD's energies favour large dipoles more than r²SCAN's do, so it probably exaggerates differences between layers. The slab's free faces can set its gap. The melt's height is fixed by an assumed volume for each oxide, which the added thickness mostly repeats.", "note": "This is one small glass. Its step scatters from glass to glass by 0.6 to 1.2 V, depending on the layer, so only the mean of many is a prediction. A state's shares are as the DFT code divides it among the atoms, and another division would give other shares.", "zero_of_the_shifts": "The blank only adds HfO₂ to HfO₂, which should shift nothing, yet its vacuum step lies 0.26 ± 0.05 V from that of the stack with no layer, for an unknown cause. So the zero of these shifts is unsure by about that much, and those from the blank were mostly more negative than the measured ones. This layer's mean shift is negative from the blank and positive from the stack with no layer, so the calculation doesn't show which way it moves a threshold.", "threshold_shift_of_all_cells_V": {"mean": -0.075, "standard_error": 0.071, "cells": 124, "mean_from_the_stack_with_no_layer": 0.193}, "r2SCAN": {"vacuum_step_hafnia_less_silica_eV": -1.533, "slab_gap_eV": 3.7, "highest_filled_state_shares": {"O": 0.95, "Si": 0.01, "Hf": 0.03, "Sc": 0.0, "Ta": 0.01}, "lowest_empty_state_shares": {"O": 0.36, "Si": 0.0, "Hf": 0.13, "Sc": 0.0, "Ta": 0.5}, "threshold_shift_V": 0.194, "largest_force_left_eV_per_angstrom": 0.117, "dopants": {"Sc": {"effective_coordination_number": 5.37, "oxygen_bond_angstrom": 2.134, "share_of_its_oxygens_on_Si": 0.33, "share_of_its_oxygens_on_Hf": 0.67}, "Ta": {"effective_coordination_number": 5.27, "oxygen_bond_angstrom": 1.954, "share_of_its_oxygens_on_Si": 0.26, "share_of_its_oxygens_on_Hf": 0.77}}, "Si_O_Si_bridges": 42, "oxygens_on_one_Si": 12, "O_O_bonds": 0}, "structure_from_the_learned_potentials": {"cell_angstrom": [10.5, 10.5, 30.0], "elements": "O Si O O O O Si O O O Si O O O Si O O Si O Si O Si O O O Si O Si Si O Si Si O O O O Si O O O O O Si O O O O O Si Si Si Si O O O O O O O O Si O O Si Si Si O O Si O Si O Hf O O O Hf Hf Hf O O O Hf Hf O O O Hf Hf O O Hf O O O O Hf O O Hf Hf Hf O O O O O O Hf O Hf O O O O O Hf O Hf Hf O Hf O Hf O O O O O O Hf O Hf O O O O O Hf Hf O O O O Sc O O Ta O O O O O Ta O O O O Ta Sc O O Ta O Ta O O O O Ta", "tags": "10101111011001011011101010001011110111000010000100101010010000010110110022222221112212211212111112211222112221112121212121212121221122121211121111111111111111111111111111", "positions_angstrom": [[4.963, 4.081, 12.225], [9.276, 6.598, 9.058], [5.318, 10.328, 14.228], [2.996, 5.014, 5.341], [6.89, 2.522, 11.343], [8.819, 9.106, 12.936], [10.111, 6.29, 11.626], [0.262, 7.766, 11.691], [1.563, 6.036, 7.072], [8.862, 6.293, 10.576], [1.318, 1.112, 11.919], [9.256, 2.443, 7.625], [2.486, 1.594, 9.065], [6.909, 0.01, 11.69], [8.118, 1.306, 7.514], [5.827, 2.664, 14.046], [4.449, 5.727, 14.578], [5.619, 5.34, 8.612], [4.759, 8.796, 16.479], [3.502, 0.652, 10.013], [7.648, 4.222, 13.018], [3.418, 9.474, 7.595], [9.568, 5.973, 13.092], [8.483, 7.932, 8.539], [2.754, 0.566, 11.436], [4.455, 5.193, 6.044], [5.246, 6.572, 5.681], [1.819, 4.564, 6.408], [6.343, 3.32, 12.647], [4.248, 5.209, 7.702], [4.173, 9.56, 15.041], [1.274, 3.847, 10.396], [1.841, 6.544, 14.235], [0.593, 5.108, 11.145], [0.328, 7.123, 9.004], [3.519, 6.254, 12.163], [10.365, 9.083, 12.562], [2.873, 4.199, 10.514], [0.644, 3.569, 8.912], [4.739, 2.2, 7.758], [10.146, 8.079, 6.63], [4.772, 8.794, 7.019], [0.924, 7.732, 14.908], [6.522, 4.073, 8.093], [7.016, 1.912, 6.48], [3.622, 9.763, 9.198], [6.17, 6.789, 8.14], [5.002, 1.16, 10.247], [5.922, 2.996, 7.002], [5.887, 7.631, 6.766], [6.613, 1.138, 10.517], [8.675, 8.676, 7.114], [1.69, 5.764, 20.858], [8.685, 10.321, 7.163], [0.909, 2.515, 11.249], [0.257, 4.085, 6.305], [2.465, 3.141, 6.929], [2.657, 3.54, 15.157], [2.119, 8.528, 7.448], [7.323, 1.287, 8.929], [10.026, 3.853, 7.758], [3.101, 0.407, 6.862], [5.366, 3.873, 5.742], [4.088, 5.014, 11.256], [0.922, 7.451, 7.511], [8.869, 4.783, 13.896], [8.328, 5.336, 15.285], [9.201, 5.213, 8.159], [3.412, 6.668, 13.747], [5.175, 5.466, 10.139], [3.167, 1.871, 7.61], [7.318, 8.254, 6.276], [9.693, 2.413, 23.13], [8.338, 9.417, 24.59], [3.088, 5.913, 24.6], [8.338, 5.912, 24.592], [9.706, 5.912, 23.123], [7.036, 4.16, 24.229], [9.706, 9.414, 23.121], [4.915, 2.508, 17.059], [9.499, 5.644, 17.542], [4.578, 7.834, 19.072], [1.791, 7.662, 24.23], [7.043, 7.663, 24.221], [9.454, 1.128, 18.879], [8.28, 0.677, 22.64], [5.888, 2.415, 24.658], [4.753, 3.572, 15.44], [5.445, 5.889, 18.994], [3.03, 4.155, 22.649], [9.441, 5.893, 20.981], [1.783, 0.665, 24.237], [6.956, 6.081, 20.404], [4.145, 9.394, 21.081], [6.799, 4.183, 18.704], [4.177, 4.226, 19.075], [2.859, 7.822, 20.606], [0.636, 2.413, 24.659], [5.559, 4.161, 22.845], [1.521, 10.431, 17.031], [5.816, 9.621, 18.41], [4.454, 5.913, 23.127], [0.31, 4.16, 22.847], [5.898, 5.918, 24.65], [1.928, 6.923, 18.711], [6.927, 2.429, 20.59], [3.042, 7.665, 22.646], [5.558, 0.667, 22.845], [4.441, 2.414, 23.136], [9.497, 3.949, 19.277], [2.88, 0.45, 20.474], [4.122, 2.512, 20.878], [5.899, 9.412, 24.651], [7.492, 9.361, 17.242], [5.568, 7.665, 22.833], [0.804, 9.004, 13.899], [7.036, 0.666, 24.228], [6.949, 9.264, 20.018], [4.453, 9.415, 23.129], [8.512, 0.627, 16.943], [3.079, 2.416, 24.618], [8.29, 7.789, 20.554], [8.28, 4.154, 22.641], [5.387, 2.422, 19.027], [0.646, 5.917, 24.654], [1.664, 9.355, 20.725], [3.087, 9.416, 24.601], [2.757, 9.425, 18.316], [0.31, 0.667, 22.846], [3.028, 0.677, 22.65], [0.158, 5.798, 19.304], [1.454, 4.024, 19.046], [1.785, 4.16, 24.236], [8.33, 2.415, 24.609], [9.507, 2.264, 21.054], [0.32, 7.664, 22.837], [0.614, 1.723, 16.303], [8.293, 7.665, 22.636], [8.145, 0.689, 20.409], [7.953, 4.208, 20.554], [9.253, 9.523, 21.054], [0.646, 9.41, 24.652], [2.983, 0.023, 15.595], [6.972, 6.696, 17.564], [8.949, 7.798, 17.12], [10.039, 7.368, 15.556], [3.791, 8.226, 14.128], [7.155, 9.804, 13.645], [9.607, 7.62, 19.065], [1.858, 8.261, 16.194], [10.101, 9.813, 16.96], [7.993, 0.356, 14.952], [1.599, 1.13, 18.777], [7.976, 4.556, 17.033], [0.23, 10.447, 11.749], [8.399, 2.792, 16.759], [6.938, 0.936, 18.475], [6.191, 4.722, 16.17], [3.15, 7.712, 17.512], [5.898, 6.788, 15.736], [4.528, 0.584, 19.128], [4.2, 5.838, 20.909], [2.866, 4.214, 20.541], [10.083, 3.697, 14.233], [0.334, 2.43, 19.559], [6.794, 8.14, 14.45], [4.279, 6.228, 17.176], [1.634, 2.433, 20.949], [1.422, 1.457, 13.515], [1.065, 2.704, 14.824]]}, "structure_after_r2SCAN": {"cell_angstrom": [10.5, 10.5, 30.0], "elements": "O Si O O O O Si O O O Si O O O Si O O Si O Si O Si O O O Si O Si Si O Si Si O O O O Si O O O O O Si O O O O O Si Si Si Si O O O O O O O O Si O O Si Si Si O O Si O Si O Hf O O O Hf Hf Hf O O O Hf Hf O O O Hf Hf O O Hf O O O O Hf O O Hf Hf Hf O O O O O O Hf O Hf O O O O O Hf O Hf Hf O Hf O Hf O O O O O O Hf O Hf O O O O O Hf Hf O O O O Sc O O Ta O O O O O Ta O O O O Ta Sc O O Ta O Ta O O O O Ta", "tags": "10101111011001011011101010001011110111000010000100101010010000010110110022222221112212211212111112211222112221112121212121212121221122121211121111111111111111111111111111", "positions_angstrom": [[4.93, 3.944, 12.172], [9.276, 6.598, 9.058], [5.374, 10.244, 14.034], [2.996, 5.014, 5.341], [6.946, 2.456, 11.318], [8.856, 8.993, 12.725], [10.151, 6.252, 11.582], [0.366, 7.696, 11.591], [1.563, 6.036, 7.072], [8.878, 6.271, 10.567], [1.303, 1.07, 11.875], [9.256, 2.443, 7.625], [2.486, 1.594, 9.065], [6.921, -0.088, 11.54], [8.118, 1.306, 7.514], [5.898, 2.57, 13.971], [4.501, 5.692, 14.409], [5.619, 5.34, 8.612], [4.803, 8.678, 16.246], [3.508, 0.654, 10.012], [7.623, 4.248, 12.919], [3.418, 9.474, 7.595], [9.566, 5.992, 13.038], [8.483, 7.932, 8.539], [2.775, 0.575, 11.447], [4.455, 5.193, 6.044], [5.246, 6.572, 5.681], [1.819, 4.564, 6.408], [6.365, 3.269, 12.585], [4.248, 5.209, 7.702], [4.223, 9.477, 14.836], [1.292, 3.806, 10.376], [1.886, 6.474, 14.066], [0.625, 5.054, 11.147], [0.328, 7.123, 9.004], [3.534, 6.185, 12.023], [10.41, 9.02, 12.409], [2.896, 4.119, 10.439], [0.644, 3.569, 8.912], [4.739, 2.2, 7.758], [10.146, 8.079, 6.63], [4.772, 8.794, 7.019], [0.974, 7.663, 14.724], [6.522, 4.073, 8.093], [7.016, 1.912, 6.48], [3.622, 9.763, 9.198], [6.17, 6.789, 8.14], [5.001, 1.177, 10.236], [5.922, 2.996, 7.002], [5.887, 7.631, 6.766], [6.614, 1.108, 10.463], [8.675, 8.676, 7.114], [1.722, 5.623, 20.599], [8.685, 10.321, 7.163], [0.91, 2.476, 11.214], [0.257, 4.085, 6.305], [2.465, 3.141, 6.929], [2.639, 3.492, 14.973], [2.119, 8.528, 7.448], [7.323, 1.287, 8.929], [10.026, 3.853, 7.758], [3.101, 0.407, 6.862], [5.366, 3.873, 5.742], [4.104, 4.915, 11.193], [0.922, 7.451, 7.511], [8.81, 4.837, 13.829], [8.127, 5.448, 15.153], [9.201, 5.213, 8.159], [3.453, 6.62, 13.587], [5.227, 5.409, 10.143], [3.167, 1.871, 7.61], [7.318, 8.254, 6.276], [9.731, 2.262, 22.872], [8.376, 9.266, 24.333], [3.126, 5.762, 24.343], [8.376, 5.762, 24.334], [9.744, 5.761, 22.866], [7.075, 4.009, 23.972], [9.744, 9.263, 22.864], [4.875, 2.324, 16.868], [9.542, 5.489, 17.285], [4.629, 7.71, 18.831], [1.829, 7.512, 23.972], [7.081, 7.512, 23.964], [9.497, 0.99, 18.63], [8.318, 0.526, 22.382], [5.926, 2.264, 24.4], [4.732, 3.44, 15.306], [5.474, 5.76, 18.759], [3.068, 4.004, 22.391], [9.492, 5.746, 20.72], [1.821, 0.514, 23.98], [7.001, 5.937, 20.176], [4.188, 9.234, 20.823], [6.842, 4.041, 18.503], [4.217, 4.078, 18.84], [2.89, 7.679, 20.356], [0.674, 2.262, 24.402], [5.597, 4.01, 22.588], [1.574, 10.333, 16.811], [5.859, 9.478, 18.16], [4.492, 5.762, 22.87], [0.348, 4.01, 22.589], [5.936, 5.767, 24.392], [1.957, 6.796, 18.453], [6.996, 2.279, 20.355], [3.08, 7.514, 22.388], [5.596, 0.516, 22.588], [4.48, 2.264, 22.879], [9.526, 3.804, 19.022], [2.931, 0.287, 20.224], [4.17, 2.362, 20.634], [5.937, 9.261, 24.394], [7.548, 9.241, 16.997], [5.607, 7.514, 22.576], [0.824, 8.965, 13.762], [7.074, 0.515, 23.971], [7.006, 9.116, 19.755], [4.491, 9.264, 22.872], [8.558, 0.5, 16.705], [3.117, 2.265, 24.36], [8.327, 7.642, 20.298], [8.318, 4.003, 22.384], [5.429, 2.265, 18.822], [0.684, 5.766, 24.396], [1.701, 9.211, 20.491], [3.125, 9.265, 24.344], [2.818, 9.311, 18.105], [0.348, 0.516, 22.589], [3.067, 0.526, 22.393], [0.206, 5.666, 19.042], [1.497, 3.884, 18.774], [1.823, 4.009, 23.979], [8.368, 2.264, 24.351], [9.577, 2.101, 20.798], [0.358, 7.513, 22.579], [0.656, 1.699, 16.226], [8.331, 7.514, 22.378], [8.195, 0.533, 20.15], [8.001, 4.074, 20.319], [9.297, 9.371, 20.795], [0.684, 9.26, 24.395], [3.044, -0.05, 15.398], [6.994, 6.588, 17.406], [8.97, 7.665, 16.876], [10.11, 7.238, 15.367], [3.794, 8.193, 13.886], [7.191, 9.686, 13.448], [9.642, 7.473, 18.805], [1.907, 8.197, 15.992], [10.158, 9.716, 16.704], [8.054, 0.249, 14.725], [1.66, 0.98, 18.579], [7.982, 4.423, 16.872], [0.262, 10.384, 11.596], [8.397, 2.682, 16.511], [6.978, 0.807, 18.223], [6.148, 4.554, 16.087], [3.206, 7.601, 17.284], [6.026, 6.612, 15.507], [4.602, 0.428, 18.927], [4.233, 5.709, 20.656], [2.893, 4.068, 20.28], [9.996, 3.757, 14.261], [0.376, 2.293, 19.306], [6.83, 8.022, 14.24], [4.305, 6.101, 16.978], [1.68, 2.346, 20.702], [1.281, 1.405, 13.47], [1.004, 2.712, 14.74]]}, "run_times": ["melt and quench of 2 cells with the learned potential PET-MAD, 64 runs (170 atoms): 2,195 to 5,505 s each on 4 vCPUs (AMD EPYC, Intel Xeon).", "r²SCAN relaxation, 126 runs (170 atoms): 146 to 971 s each on 16 vCPUs (AMD EPYC, Intel Xeon).", "HSE06 single point, 4 runs (170 atoms): 446 to 531 s each on 16 vCPUs (AMD EPYC)."]}